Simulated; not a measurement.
{"formula": "Cr3C2", "space_group": "Cmcm", "property": "plasma frequency and Fermi velocity", "method": {"name": "r²SCAN", "program": "The DFT code and BoltzTraP2 26.3.1", "known_error": "In our tests on 28 metals, its plasma frequencies missed the measured ones by 13% in the median and were mostly too high, most of all in the magnets Fe and FeSn, at 1.7 and 2.6 times the measured."}, "notes": ["BoltzTraP2 interpolated the bands from 480 irreducible k-points. The sums over the Fermi surface are at 300 K, without spin–orbit coupling. The plasma frequency is Drude's, unscreened. All electrons are taken to have one mean free path λ, which isn't calculated. Correlations that make electrons heavier are left out.", "These are the figures of the magnetic order that is given, and can change much with that order.", "The remaining notes are on the crystal's structure and ground state.", "A real form can lie above another if it is made at high pressure or temperature. DFT can also misrank two forms, as r²SCAN puts rutile above anatase, and hcp Co above bcc.", "r²SCAN puts the magnetic metals Cr, Fe and Co too low in energy beside many of their compounds, so one that has been made can seem unstable, most of all where that element is among its competing phases.", "r²SCAN can give a metal moments that are too large, or that the real one lacks, and can choose the wrong order."], "values": {"plasma_frequency_eV": 2.83, "rms_fermi_velocity_1e5_m_per_s": 2.67, "resistivity_times_mean_free_path_1e-16_ohm_m2": 17.3, "lowest_plasma_frequency_eV": 1.31, "highest_plasma_frequency_eV": 3.71, "resistivity_times_mean_free_path_along_best_axis_1e-16_ohm_m2": 10.4, "resistivity_times_mean_free_path_along_worst_axis_1e-16_ohm_m2": 71.6}, "structure": {"cell": {"a": 2.823, "b": 9.227, "c": 7.023}, "sites": [["Cr", "4c", 0, 0.102, 0.25], ["Cr", "8f", 0, 0.36, 0.0694], ["C", "4a", 0, 0, 0], ["C", "4c", 0, 0.7458, 0.25]], "relaxed_in": "r²SCAN", "starting_structure": "a calculated one from the Materials Project"}, "ground_state": {"method": "r²SCAN", "program": "dft", "energy_above_hull_meV_per_atom": 26, "magnetic_order": "antiferromagnetic"}, "notes_on_the_results": {"notes": ["The plasma frequency is 3.71 eV along a, 2.92 along c and 1.31 along b, with a root mean square of 2.83.", "The resistivity times λ is 10.4 × 10⁻¹⁶ Ω m² along a, 15.9 along c and 71.6 along b, with a harmonic mean of 17.3.", "The remaining notes are on the crystal's structure and ground state.", "The crystal lies 26 meV per atom above another structure of this formula, a measured one (COD 9009906) in space group Pnma."]}, "run_times": {"this_property": ["r²SCAN single point with band energies, 5 runs (20 atoms, 480 k-points, spin-polarised): from 27 s (bands at 84 k-points) to 86 s (bands at 480 k-points) on 16 vCPUs (AMD EPYC), summing to 4.8 min.", "BoltzTraP2, band interpolation and Boltzmann transport, 3 runs (20 atoms): from 5 s (22 bands, 84 irreducible k-points) to 7 s (24 bands, 480 irreducible k-points) on 4 vCPUs (AMD EPYC), summing to 17 s.", "Together these used 77 vCPU-minutes."]}}